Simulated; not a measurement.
{"formula": "AlAsSe4", "space_group": "C2/c", "property": "relaxed structure and formation energy", "method": {"name": "r²SCAN+rVV10", "program": "dft", "known_error": "On crystals of molecules or chains in our tests, it missed measured formation enthalpies by 0.07 eV per atom and volumes by 3% on average. Its competing phases and elements may have used any of our builds. Put on one zero, their energies agreed within 0.13 meV per atom in nine of ten, but about one magnetic run in fifty ended in another state."}, "notes": ["The hull is built from a list of measured and predicted phases of these elements, in the same method. Most of those were relaxed by a learned potential and then loosely by DFT, which in a few left the potential's cell as it was.", "A label such as Se1 counts that element's sites, in the structure's order.", "Through its 4 Se, Al shares edges with 2 As. Through its 4 Se, As shares edges with 2 Al.", "The formation energy is relative to fcc Al, grey As and trigonal Se.", "Our list of phases has no other structure of this formula, so none was compared."], "caution": "Some of these results are doubtful; see the notes after them.", "values": {"formation_energy_eV_per_atom": -0.362, "energy_above_hull_meV_per_atom": 110, "cohesive_energy_eV_per_atom": 3.3, "band_gap_eV": 0.99, "gap_is_direct": false, "least_direct_gap_eV": 1.02, "density_g_per_cm3": 3.99, "volume_Å3_per_atom": 29.01, "magnetic_order": "none", "dimensions_of_bonding": 1, "is_polar": false, "nearest_neighbours_Å": {"As–Se": 2.33, "Al–Se": 2.4}, "neighbours": {"Al": "4 Se (2 at 2.40 and 2 at 2.41 Å) [AlSe₄ tetrahedron, angles 98 to 119°]", "As": "4 Se (2 at 2.33 and 2 at 2.34 Å) [AsSe₄ tetrahedron, angles 101 to 117°]", "Se1": "1 As at 2.34 Å and 1 Al at 2.40 Å (As–Se–Al 81°)", "Se2": "1 As at 2.33 Å and 1 Al at 2.41 Å (As–Se–Al 80°)"}, "lowest_mixture_of_other_formulas": [{"formula": "As2Se3", "space_group": "P2_1/c", "share_of_atoms": 0.417, "formation_energy_eV_per_atom": -0.137, "structure_is_from": "the Materials Project"}, {"formula": "Al2Se3", "space_group": "Pnma", "share_of_atoms": 0.417, "formation_energy_eV_per_atom": -0.996, "structure_is_by_analogy": true}, {"formula": "Se", "share_of_atoms": 0.167}], "energy_above_that_mixture_meV_per_atom": 110}, "structure": {"cell": {"a": 11.114, "b": 6.127, "c": 11.17, "beta": 113.77}, "sites": [["Al", "4e", 0, 0.0677, 0.25], ["As", "4e", 0, 0.5663, 0.25], ["Se", "8f", 0.0464, 0.1906, 0.925], ["Se", "8f", 0.1757, 0.3264, 0.2941]], "relaxed_in": "r²SCAN+rVV10", "before_relaxation": {"source": "a calculated one from the Alexandria database", "space_group": "P-1", "cell": {"a": 6.243, "b": 6.723, "c": 11.493, "alpha": 75.79, "beta": 75.09, "gamma": 64.19}, "sites": [["Al", "2i", 0.1141, 0.2488, 0.2494], ["As", "2i", 0.3879, 0.7517, 0.7506], ["Se", "2i", 0.1033, 0.6655, 0.9165], ["Se", "2i", 0.1802, 0.8363, 0.5848], ["Se", "2i", 0.2222, 0.5374, 0.2774], ["Se", "2i", 0.4814, 0.0407, 0.7776]]}}, "notes_on_the_results": {"notes": ["DFT reaches this structure both by itself and after a learned potential has taken the relaxation's first steps. No distortion of lower symmetry was looked for, except any that an order of spins or orbitals brings, so the crystal may be unstable against one.", "The crystal's relaxation began in space group P-1 with 12 atoms in the primitive cell, and ended within 0.03 Å of the higher symmetry of space group C2/c.", "The strongest bonds, judged by their lengths, form chains, and the shortest contact between those is Se–Se at 3.27 Å.", "The Al₂Se₃ in the mixture lies 5 meV per atom below a measured form, which is in space group Cc (COD 2310488).", "No moments survive from a start with parallel spins.", "The band gap is indirect, from a point near k = (0.69, 0, −0.23) to the zone-boundary point k = (1, 0, 0). At their nearest, the two edges' k-points lie 0.28 Å⁻¹ apart. The least direct gap lies at the zone-boundary point k = (1, 0, 0). Here k is in the reciprocal axes of the conventional cell.", "At its size, the gap in r²SCAN+rVV10 is typically 20 to 40% too narrow, by our tests, and can be under half the real one."]}, "run_times": {"relaxation_and_ground_state": ["The learned potential PET-MAD, first guess at the structure, which DFT may not use (12 atoms): 11 s on 4 vCPUs (AMD EPYC).", "r²SCAN+rVV10 single point, 2 runs (12 atoms, 24 k-points, spin-polarised): 8 to 9 s each on 16 vCPUs (AMD EPYC).", "r²SCAN+rVV10 relaxation, 6 runs (12 atoms): from 7 s (32 k-points, 2 steps) to 19 s (24 k-points, 10 steps) on 16 vCPUs (AMD EPYC), summing to 81 s.", "r²SCAN+rVV10 single point with band energies, 3 runs (12 atoms, 75 k-points): from 9 s (bands at 38 k-points) to 18 s (bands at 227 k-points) on 16 vCPUs (AMD EPYC), summing to 36 s.", "Together these used 36 vCPU-minutes."]}}